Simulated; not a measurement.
{"formula": "La6As3TeSe2", "space_group": "C2/m", "property": "Bader charges", "method": {"name": "r²SCAN+rVV10, with Bader's analysis of the density", "program": "our DFT code", "known_error": "In our tests on over 100 crystals, our DFT code's and VASP's mean charges of an element differed by 0.01 e in the median, and by about 0.3 e at most, in perchlorates, where our DFT code's match a calculation with all the electrons."}, "notes": ["A Bader charge is not an oxidation state: in a salt it's usually smaller, and in an alloy it also counts how the atoms share the space.", "Our own script averages the atoms' charges, and gives any maximum of the density on a bond between two like atoms of a non-metal or metalloid to those atoms.", "Electrons between the atoms, as in an electride, count as an atom's unless the density has a maximum there.", "The values leave out spin–orbit coupling."], "structure": {"cell": {"a": 19.131, "b": 4.366, "c": 8.791, "beta": 103.81}, "sites": [["La", "4i", 0.1648, 0, 0.0881], ["La", "4i", 0.1729, 0, 0.5803], ["La", "4i", 0.4986, 0, 0.7664], ["As", "2a", 0, 0, 0], ["As", "4i", 0.3345, 0, 0.668], ["Te", "2c", 0, 0, 0.5], ["Se", "4i", 0.3323, 0, 0.1658]], "relaxed_in": "r²SCAN+rVV10", "starting_structure": "a calculated one from the Alexandria database"}, "values": {"mean_charges_e": {"La": 1.6, "As": -1.79, "Te": -1.36, "Se": -1.44}, "mean_basin_volumes_Å3": {"La": 23.5, "As": 35.1, "Te": 40.6, "Se": 34.9}}, "ground_state": {"method": "r²SCAN+rVV10", "program": "our DFT code", "energy_above_hull_meV_per_atom": 11, "magnetic_order": "none"}, "run_times": {"this_property": ["Our DFT code, r²SCAN+rVV10 single point with Bader charges (12 atoms, 288 k-points): 28 s on 16 vCPUs (AMD EPYC)."]}}